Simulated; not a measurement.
{"formula": "ScPd2Sb", "space_group": "Fm-3m", "property": "orbital make-up of the electronic states", "method": {"name": "r²SCAN, with Löwdin's projections of the states", "program": "our DFT code", "known_error": "In our tests on 61 crystals, our DFT code and VASP agreed within 0.05 eV on a centre and 1 point on a share nine times in ten, but another choice of orbitals often changes a share by 10 to 60% of itself, and typically moves a centre by 0.1 eV, or by 0.3 for an early metal's d and 0.7 for a metal's p."}, "notes": ["Our DFT code projects the states on free atoms' orbitals, made orthogonal by Löwdin's method, and our own script averages over energy, so counts and shares are approximate.", "A shell's centre is the mean energy of the middle 80% of its filled states, over all its element's atoms, and its marks are the means around their 10% and 90% points. Its count includes its share of the bonds, so a formally empty shell has one too.", "Energies are from the Fermi level, and states are counted down to −12 eV, or −17 for Sc 3d, Sb 5s and Sb 5p. A shell may have gaps between its marks, so its centre is a mean and needn't be a level. Weight in a distant band can pull a mark far out, and the centre too.", "Densities of states are of both spins, and are converged to about 5%, except beside narrow peaks and in dips. Those at the Fermi level are averaged over about 0.1 eV, so beside a steep edge they take in its tail.", "The rest of the states lies in shells that aren't named, such as most elements' outer s, or in no orbital, as between the atoms. Most metals' empty p shells aren't projected on, so their neighbours' counts and shares take in part of that weight.", "The d shell of Sc is wide enough to take in part of the neighbours' states, so its weight in the filled states and at the Fermi level can be too high.", "These states are calculated without spin–orbit coupling, which would split Sb 5p."], "structure": {"cell": {"a": 6.567}, "sites": [["Sc", "4a", 0, 0, 0], ["Pd", "8c", 0.25, 0.25, 0.25], ["Sb", "4b", 0.5, 0.5, 0.5]], "relaxed_in": "r²SCAN", "starting_structure": "a calculated one from the Alexandria database"}, "values": {"filled_shells": {"Sc 3d": {"electrons_per_atom": 1.8, "centre_eV": -2.86, "lower_mark_eV": -6.2, "upper_mark_eV": -0.4}, "Pd 4d": {"electrons_per_atom": 9.4, "centre_eV": -3.6, "lower_mark_eV": -5.2, "upper_mark_eV": -1.9}, "Sb 5s": {"electrons_per_atom": 1.5, "centre_eV": -10.53, "lower_mark_eV": -11.4, "upper_mark_eV": -4.4}, "Sb 5p": {"electrons_per_atom": 3.7, "centre_eV": -4.21, "lower_mark_eV": -6.3, "upper_mark_eV": -0.9}}, "states_at_the_fermi_level_per_eV_per_atom": 0.32, "mean_states_per_eV_per_atom_in_ranges_from_the_fermi_level": {"−1.5 to 0 eV": 0.52, "−0.3 to 0 eV": 0.3, "0 to 0.3 eV": 0.31, "0 to 1.5 eV": 0.5}, "shares_at_the_fermi_level_percent": {"Sc 3d": 46, "Pd 4d": 24, "Sb 5p": 12, "Sb 5s": 3, "the rest": 16}, "states_at_the_fermi_level_per_eV_per_atom_of_its_element": {"Sc 3d": 0.6, "Pd 4d": 0.15, "Sb 5s": 0.033, "Sb 5p": 0.16}}, "ground_state": {"method": "r²SCAN", "program": "our DFT code", "energy_above_hull_meV_per_atom": 105, "magnetic_order": "none"}, "notes_on_the_results": {"notes": ["Within 1.5 eV of the Fermi level the density of states, per eV and atom and averaged over about 0.1 eV, is highest (1.30) at the upper end of that range. Within 1.5 eV of the Fermi level it is lowest (0.27) at −0.25 eV."]}, "run_times": {"this_property": ["Our DFT code, r²SCAN single point with density of states (4 atoms, 9×9×9 k-mesh, 17×17×17 k-mesh for the density of states): 19 s on 4 vCPUs (Intel Xeon)."]}}